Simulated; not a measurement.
{"material": "amorphous SiO₂/largely crystalline HfO₂ with an oxide layer of 75% Ba and 25% Ta", "family": "dipole layers between amorphous silica and largely crystalline hafnia", "design": {"dopant": "Ta", "codopant": "Ba", "share": 75}, "added_cations_1e14_per_cm2": {"Ba": 5.44, "Ta": 1.81}, "method": "Learned potentials made this structure. NEP89 quenched the two films, and PET-MAD relaxed them, and then, with every mass set to 25 u, melted the middle of the stack at 5000 K, held it at 3200 K for 4.5 ps, cooled it to 1400 K in 9 ps and then to 100 K, and relaxed it. r²SCAN at 500 eV (PAW, Γ point, dipole correction) then relaxed it for up to 12 steps, towards 0.12 eV/Å. Atoms tagged 0 stayed where the potentials put them, and those tagged 2 moved as one body. The undoped stacks' and crystalline oxides' values were calculated beforehand in the DFT code, with the same PAW files. A threshold shift is the vacuum step of a blank, which is the same stack with a layer of HfO₂, less this stack's.", "check_against_measurements": "This method missed its check: for six elements, differences between mean shifts were 0.32 V off, where 0.25 was allowed and predicting no change gives 0.44. That supports a large change's direction, and not its size. The other quantities are unchecked. No measured shift was compared for Ba.", "limits": "There is no silicon channel, gate metal or fixed charge, and the layer was put at the interface by hand. The potentials have no explicit long-range electrostatics. PET-MAD's energies favour large dipoles more than r²SCAN's do, so it probably exaggerates differences between layers. The slab's free faces can set its gap. The melt's height is fixed by an assumed volume for each oxide, which the added thickness mostly repeats.", "note": "This is one small glass. Its step scatters from glass to glass by 0.6 to 1.2 V, depending on the layer, so only the mean of many is a prediction. A state's shares are as the DFT code divides it among the atoms, and another division would give other shares.", "zero_of_the_shifts": "The blank only adds HfO₂ to HfO₂, which should shift nothing, yet its vacuum step lies 0.26 ± 0.05 V from that of the stack with no layer, for an unknown cause. So the zero of these shifts is unsure by about that much, and those from the blank were mostly more negative than the measured ones.", "threshold_shift_of_all_cells_V": {"mean": -1.09, "standard_error": 0.079, "cells": 127, "mean_from_the_stack_with_no_layer": -0.825}, "r2SCAN": {"vacuum_step_hafnia_less_silica_eV": 0.421, "slab_gap_eV": 3.616, "highest_filled_state_shares": {"O": 0.97, "Si": 0.0, "Hf": 0.03, "Ba": 0.0, "Ta": 0.0}, "lowest_empty_state_shares": {"O": 0.75, "Si": 0.2, "Hf": 0.01, "Ba": 0.04, "Ta": 0.0}, "threshold_shift_V": -1.511, "largest_force_left_eV_per_angstrom": 0.08, "dopants": {"Ba": {"effective_coordination_number": 5.14, "oxygen_bond_angstrom": 2.682, "share_of_its_oxygens_on_Si": 0.39, "share_of_its_oxygens_on_Hf": 0.57}, "Ta": {"effective_coordination_number": 5.06, "oxygen_bond_angstrom": 1.933, "share_of_its_oxygens_on_Si": 0.18, "share_of_its_oxygens_on_Hf": 0.73}}, "Si_O_Si_bridges": 44, "oxygens_on_one_Si": 8, "O_O_bonds": 0}, "structure_from_the_learned_potentials": {"cell_angstrom": [10.5, 10.5, 30.0], "elements": "O O O Si O O Si Si O O O O O O Si O O Si Si O O O Si O O Si Si Si Si O O O Si Si O O O O O O O O O Si O Si O O O O O O Si Si Si O Si O Si O Si O O Si O Si Si O O O O O O O Hf Hf O O O Hf O O O Hf O Hf Hf O O O O Hf O Hf O O Hf O Hf O Hf O O Hf O Hf O O O O O O Hf O O O O Hf Hf Hf O O O O O Hf O Hf O O O Hf Hf Hf O O Hf O Hf O O O O O O O Ba Ba O O Ba O O O O Ba O Ta O Ba Ba Ta O", "tags": "0101010001001100011110011111000000101000011100110011001110000000111100112121111221111222211111112111122221221222211122112221111212112112212211211111111111111111111", "positions_angstrom": [[1.491, 1.993, 8.876], [2.123, 4.583, 10.03], [9.067, 2.102, 5.37], [5.683, 9.739, 10.921], [9.126, 8.83, 7.528], [0.921, 6.274, 11.597], [10.117, 4.784, 8.252], [3.852, 3.66, 6.539], [1.049, 8.034, 7.594], [4.922, 8.472, 10.317], [8.272, 7.332, 5.527], [5.706, 0.946, 8.097], [7.542, 2.073, 9.847], [0.239, 10.125, 9.183], [5.2, 6.271, 7.154], [8.322, 10.027, 5.332], [3.523, 3.583, 8.099], [0.73, 0.988, 9.897], [2.422, 5.889, 10.984], [9.805, 4.6, 13.695], [6.35, 9.472, 12.369], [2.605, 4.09, 5.627], [10.39, 8.672, 8.53], [1.825, 0.516, 11.044], [8.845, 6.263, 11.77], [8.468, 2.143, 11.184], [7.178, 0.051, 13.359], [8.558, 4.931, 12.783], [1.323, 4.971, 6.001], [8.034, 4.657, 5.724], [4.728, 7.453, 6.148], [4.507, 6.543, 8.601], [7.152, 0.854, 8.848], [3.943, 8.838, 6.444], [2.629, 7.272, 10.099], [4.949, 4.838, 6.449], [9.986, 4.962, 9.824], [9.481, 3.463, 7.548], [6.614, 1.457, 5.651], [8.233, 0.871, 7.629], [0.058, 4.29, 5.262], [8.214, 9.596, 14.094], [3.425, 5.578, 12.162], [3.873, 7.855, 9.261], [1.112, 4.947, 7.629], [1.286, 8.006, 5.982], [9.99, 1.657, 10.731], [3.466, 2.523, 10.566], [4.82, 10.1, 6.017], [6.773, 6.34, 7.415], [8.264, 3.617, 11.772], [10.052, 7.716, 9.838], [9.26, 3.594, 5.931], [5.319, 1.043, 6.507], [2.612, 3.204, 9.353], [3.111, 1.713, 13.055], [3.228, 1.232, 11.518], [9.29, 6.03, 7.612], [9.034, 8.709, 5.903], [0.013, 8.662, 5.254], [8.076, 6.075, 6.531], [2.578, 8.879, 5.593], [1.52, 6.485, 5.504], [8.101, 0.973, 6.006], [6.902, 10.113, 9.88], [2.253, 1.669, 14.534], [10.055, 6.325, 10.719], [1.466, 8.522, 13.992], [3.565, 8.89, 8.023], [4.25, 2.17, 6.111], [4.549, 0.365, 11.216], [6.138, 0.871, 14.273], [6.927, 5.395, 24.04], [7.135, 5.71, 16.788], [4.215, 5.632, 24.14], [5.646, 9.69, 19.29], [1.769, 7.555, 18.434], [3.056, 8.427, 16.181], [0.033, 5.049, 22.08], [4.332, 1.729, 24.179], [8.239, 0.28, 24.182], [10.436, 6.362, 16.014], [5.549, 2.706, 18.062], [9.122, 10.355, 17.533], [0.274, 9.295, 16.579], [6.997, 7.322, 23.353], [1.433, 3.588, 22.571], [5.294, 7.345, 24.573], [0.013, 3.512, 24.159], [8.139, 0.884, 19.097], [2.079, 3.141, 15.096], [9.025, 7.941, 20.668], [8.032, 3.691, 18.584], [9.976, 0.964, 20.175], [8.499, 1.161, 21.76], [2.848, 6.746, 21.184], [9.59, 9.102, 23.975], [1.244, 10.356, 20.604], [3.969, 5.073, 20.445], [5.817, 5.841, 19.049], [6.78, 2.458, 19.688], [8.056, 8.08, 24.746], [8.342, 6.205, 22.209], [9.205, 5.132, 23.734], [5.722, 1.978, 22.746], [9.31, 4.49, 19.872], [2.746, 2.138, 23.098], [4.926, 5.419, 22.325], [7.766, 3.721, 21.087], [2.361, 5.044, 23.577], [3.01, 0.021, 24.339], [8.514, 9.036, 22.264], [6.417, 3.9, 22.592], [8.432, 8.193, 17.264], [3.233, 9.418, 21.978], [5.306, 3.561, 20.669], [10.288, 6.792, 24.219], [4.205, 8.959, 23.809], [6.161, 1.482, 16.263], [5.424, 4.622, 17.231], [4.662, 3.679, 24.654], [5.523, 0.04, 24.3], [8.05, 3.319, 23.638], [2.454, 3.902, 20.82], [0.1, 5.09, 18.35], [10.394, 7.066, 17.74], [0.081, 1.006, 18.138], [9.417, 1.824, 23.516], [8.757, 6.484, 19.245], [0.238, 0.374, 24.127], [3.92, 8.664, 19.252], [3.692, 7.225, 17.606], [6.859, 0.139, 22.674], [2.194, 8.485, 20.332], [0.957, 0.676, 14.309], [2.908, 7.372, 24.035], [1.719, 0.242, 22.606], [3.541, 5.164, 18.414], [1.325, 6.849, 22.828], [5.83, 8.793, 22.406], [0.412, 1.801, 22.059], [0.421, 7.453, 20.91], [0.867, 8.818, 22.942], [5.709, 0.096, 17.586], [5.992, 0.592, 20.612], [7.186, 5.293, 13.528], [9.126, 3.943, 16.144], [10.251, 9.552, 12.56], [5.646, 8.018, 17.428], [8.086, 1.23, 16.376], [1.657, 5.737, 14.322], [10.403, 2.886, 19.915], [7.043, 8.332, 19.776], [4.352, 5.933, 16.118], [8.002, 1.049, 12.302], [1.847, 3.069, 18.24], [9.627, 9.301, 19.374], [7.08, 7.051, 18.207], [5.801, 3.393, 15.634], [5.13, 3.832, 13.19], [6.727, 7.509, 14.814], [1.749, 9.568, 15.466], [3.047, 0.645, 15.561]]}, "structure_after_r2SCAN": {"cell_angstrom": [10.5, 10.5, 30.0], "elements": "O O O Si O O Si Si O O O O O O Si O O Si Si O O O Si O O Si Si Si Si O O O Si Si O O O O O O O O O Si O Si O O O O O O Si Si Si O Si O Si O Si O O Si O Si Si O O O O O O O Hf Hf O O O Hf O O O Hf O Hf Hf O O O O Hf O Hf O O Hf O Hf O Hf O O Hf O Hf O O O O O O Hf O O O O Hf Hf Hf O O O O O Hf O Hf O O O Hf Hf Hf O O Hf O Hf O O O O O O O Ba Ba O O Ba O O O O Ba O Ta O Ba Ba Ta O", "tags": "0101010001001100011110011111000000101000011100110011001110000000111100112121111221111222211111112111122221221222211122112221111212112112212211211111111111111111111", "positions_angstrom": [[1.491, 1.993, 8.876], [2.115, 4.587, 9.995], [9.067, 2.102, 5.37], [5.756, 9.693, 10.866], [9.126, 8.83, 7.528], [0.935, 6.271, 11.558], [10.117, 4.784, 8.252], [3.852, 3.66, 6.539], [1.049, 8.034, 7.594], [4.967, 8.427, 10.293], [8.272, 7.332, 5.527], [5.706, 0.946, 8.097], [7.562, 2.041, 9.857], [0.274, 10.112, 9.17], [5.2, 6.271, 7.154], [8.322, 10.027, 5.332], [3.523, 3.583, 8.099], [0.772, 0.965, 9.902], [2.439, 5.889, 10.947], [9.837, 4.6, 13.636], [6.404, 9.425, 12.305], [2.605, 4.09, 5.627], [10.39, 8.672, 8.53], [1.906, 0.488, 11.004], [8.847, 6.24, 11.738], [8.513, 2.092, 11.185], [7.333, -0.108, 13.296], [8.566, 4.893, 12.739], [1.323, 4.971, 6.001], [8.034, 4.657, 5.724], [4.728, 7.453, 6.148], [4.507, 6.543, 8.601], [7.152, 0.854, 8.848], [3.943, 8.838, 6.444], [2.622, 7.289, 10.074], [4.949, 4.838, 6.449], [9.994, 4.945, 9.816], [9.481, 3.463, 7.548], [6.614, 1.457, 5.651], [8.233, 0.871, 7.629], [0.058, 4.29, 5.262], [8.409, 9.392, 13.901], [3.46, 5.554, 12.09], [3.883, 7.856, 9.262], [1.112, 4.947, 7.629], [1.286, 8.006, 5.982], [10.036, 1.626, 10.718], [3.477, 2.524, 10.544], [4.82, 10.1, 6.017], [6.773, 6.34, 7.415], [8.346, 3.569, 11.741], [10.053, 7.7, 9.813], [9.26, 3.594, 5.931], [5.319, 1.043, 6.507], [2.611, 3.197, 9.355], [3.306, 1.575, 13.013], [3.336, 1.195, 11.452], [9.29, 6.03, 7.612], [9.034, 8.709, 5.903], [0.013, 8.662, 5.254], [8.076, 6.075, 6.531], [2.578, 8.879, 5.593], [1.52, 6.485, 5.504], [8.101, 0.973, 6.006], [6.959, 10.05, 9.802], [2.487, 1.453, 14.504], [10.057, 6.312, 10.705], [1.788, 8.318, 13.888], [3.565, 8.89, 8.023], [4.25, 2.17, 6.111], [4.642, 0.354, 11.05], [6.38, 0.617, 14.359], [7.468, 5.14, 23.992], [7.644, 5.528, 16.748], [4.756, 5.377, 24.092], [6.105, 9.399, 19.271], [2.226, 7.282, 18.346], [3.5, 8.12, 16.005], [0.572, 4.788, 22.032], [4.872, 1.474, 24.131], [8.78, 0.026, 24.134], [10.762, 6.168, 15.962], [5.981, 2.433, 18.035], [9.612, 10.12, 17.52], [0.745, 8.99, 16.55], [7.537, 7.068, 23.305], [1.974, 3.333, 22.522], [5.834, 7.09, 24.525], [0.554, 3.257, 24.111], [8.686, 0.675, 19.052], [2.329, 2.939, 15.058], [9.546, 7.685, 20.637], [8.461, 3.446, 18.494], [10.51, 0.724, 20.135], [9.038, 0.89, 21.713], [3.371, 6.501, 21.129], [10.13, 8.848, 23.927], [1.763, 10.103, 20.556], [4.492, 4.831, 20.437], [6.442, 5.522, 19.084], [7.249, 2.181, 19.662], [8.596, 7.826, 24.698], [8.883, 5.95, 22.161], [9.746, 4.877, 23.685], [6.263, 1.724, 22.698], [9.777, 4.221, 19.782], [3.286, 1.884, 23.05], [5.466, 5.164, 22.277], [8.292, 3.417, 21.017], [2.902, 4.79, 23.529], [3.55, -0.234, 24.291], [9.055, 8.781, 22.216], [6.958, 3.646, 22.543], [8.871, 8.001, 17.247], [3.764, 9.159, 21.904], [5.814, 3.294, 20.646], [10.829, 6.537, 24.171], [4.745, 8.704, 23.761], [6.697, 1.248, 16.284], [5.995, 4.378, 17.264], [5.203, 3.424, 24.606], [6.064, -0.215, 24.251], [8.591, 3.064, 23.59], [2.976, 3.657, 20.748], [0.561, 4.83, 18.247], [10.832, 6.84, 17.695], [0.622, 0.729, 18.078], [9.957, 1.569, 23.468], [9.277, 6.243, 19.19], [0.778, 0.12, 24.079], [4.334, 8.449, 19.126], [4.102, 6.965, 17.518], [7.4, -0.116, 22.626], [2.682, 8.238, 20.284], [1.211, 0.456, 14.28], [3.449, 7.118, 23.987], [2.259, -0.012, 22.558], [4.119, 4.994, 18.394], [1.866, 6.595, 22.78], [6.37, 8.538, 22.358], [0.952, 1.559, 21.998], [0.931, 7.198, 20.87], [1.408, 8.564, 22.894], [6.286, -0.193, 17.578], [6.498, 0.331, 20.542], [7.186, 5.257, 13.448], [9.55, 3.666, 16.094], [10.508, 9.401, 12.571], [6.059, 7.695, 17.454], [8.608, 0.956, 16.287], [1.716, 5.547, 14.162], [10.898, 2.648, 19.833], [7.537, 8.09, 19.766], [4.858, 5.573, 16.036], [8.079, 0.976, 12.278], [2.35, 2.841, 18.19], [10.138, 9.043, 19.333], [7.577, 6.804, 18.212], [6.491, 3.183, 15.669], [5.1, 3.916, 13.642], [6.981, 7.39, 14.896], [2.16, 9.294, 15.39], [3.338, 0.437, 15.484]]}, "run_times": ["melt and quench of 2 cells with the learned potential PET-MAD, 64 runs (163 atoms): 2,052 to 5,131 s each on 4 vCPUs (AMD EPYC, Intel Xeon).", "r²SCAN relaxation, 128 runs (163 atoms): 124 to 1,197 s each on 16 vCPUs (AMD EPYC, Intel Xeon).", "HSE06 single point, 4 runs (163 atoms): 412 to 1,347 s each on 16 vCPUs (AMD EPYC, Intel Xeon)."]}